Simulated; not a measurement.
{"formula": "BiCm3Sn4O14", "space_group": "R-3m", "property": "electric field gradients and quadrupole couplings", "method": {"name": "r²SCAN", "program": "dft", "known_error": "In our tests on 74 crystals, none a known magnet or with a U, 83 quadrupole couplings lay typically 10% from the measured ones, but small ones can be far off, and in four salts with nearly degenerate d orbitals Fe's Mössbauer splittings were mostly 1.6 to 3 times too large."}, "notes": ["The gradients are for atoms at rest. Vzz is the tensor's principal value of largest size. A coupling is the size of eQVzz/h, for the isotope's tabulated quadrupole moment Q (Stone, IAEA, INDC(NDS)-0833, 2021, and for Bi arXiv:2503.19488). A site's number counts its element's sites in the structure's order. The gradients are calculated with harder PAW data than usual, which can change the gradients at elements other than Bi by about a tenth.", "Spin–orbit coupling is left out, which can move the gradients at and beside Bi, Cm and Sn. In our tests it moved some heavy elements' by next to nothing, and Bi's in Bi₂Se₃ by over half.", "The gradients are those of the magnetic state, whose order, uneven filling of the orbitals or slight distortion can give a site a gradient or an asymmetry that the structure's symmetry forbids. Where it makes a site's atoms differ, the largest is given. An NQR line leaves out the hyperfine field of that order, which would split it.", "The remaining notes are on the crystal's structure and ground state.", "Nearly all the compounds of Cm from which the hull is built are copies of like elements' compounds, so a missing competing phase is likelier than usual.", "With spin–orbit coupling a gap in r²SCAN is usually too narrow, so it needn't be nearer the real one than the gap without.", "r²SCAN can choose the wrong magnetic order, or give one to a crystal that really has none."], "caution": "The crystal's structure or ground state is in some doubt; see the notes after the results.", "values": {"sites": {"Bi": {"Vzz_1e21_V_per_m2": -24.8, "asymmetry": 0.0, "Vzz_axis": "along c (towards a neighbouring O)", "isotope": "209Bi", "quadrupole_coupling_size_MHz": 253, "highest_NQR_line_MHz": 42.1}, "Cm": {"Vzz_1e21_V_per_m2": null}, "Sn1": {"Vzz_1e21_V_per_m2": 7.93, "asymmetry": 0.0}, "Sn2": {"Vzz_1e21_V_per_m2": 7.55, "asymmetry": 0.17}, "O1": {"Vzz_1e21_V_per_m2": 2.77, "asymmetry": 0.01, "isotope": "17O", "quadrupole_coupling_size_MHz": 1.72, "highest_NQR_line_MHz": 0.515}, "O2": {"Vzz_1e21_V_per_m2": -5.13, "asymmetry": 0.54, "isotope": "17O", "quadrupole_coupling_size_MHz": 3.18, "highest_NQR_line_MHz": 0.906}, "O3": {"Vzz_1e21_V_per_m2": -5.35, "asymmetry": 0.65, "isotope": "17O", "quadrupole_coupling_size_MHz": 3.31, "highest_NQR_line_MHz": 0.928}}}, "structure": {"cell": {"a": 7.501, "c": 18.291}, "sites": [["Bi", "3a", 0, 0, 0], ["Cm", "9d", 0.5, 0, 0.5], ["Sn", "3b", 0, 0, 0.5], ["Sn", "9e", 0.5, 0, 0], ["O", "6c", 0, 0, 0.1255], ["O", "18h", 0.1374, 0.8626, 0.6948], ["O", "18h", 0.1386, 0.8614, 0.4444]], "relaxed_in": "r²SCAN", "starting_structure": "a guess, made by putting other elements into another crystal's structure, with its cell estimated from like compounds, by learned potentials and a fit to DFT's volumes"}, "ground_state": {"method": "r²SCAN", "program": "dft", "energy_above_hull_meV_per_atom": 3, "magnetic_order": "ferrimagnetic", "kind_of_order_is_decided_in_this_method": false}, "notes_on_the_results": {"notes": ["In 10²¹ V/m², Vzz comes out as −39.0 (asymmetry 0.03) at Cm. That isn't given as a value, since the f shell may be partly filled, and this calculation can't be relied on for which of its orbitals are filled.", "By Löwdin's projections, Bi's p orbital along the axis of Vzz holds 0.51 electrons, and the two across it 0.50 each on average. These counts move charge from anions to cations, so they compare only between sites with like neighbours, and to about 0.03 electron. In our tests an imbalance of under 0.2 electron followed the gradient poorly.", "The remaining notes are on the crystal's structure and ground state.", "The magnetic order is undecided, since the lowest states are too close to rank with confidence.", "The gap depends on the order: in r²SCAN and on the same k-points, another state, with opposed spins and no net moment, has a gap that is 0.16 eV wider.", "Without spin–orbit coupling, a wide gap in r²SCAN of an oxide of Bi is typically within about 10% of the measured edge of absorption."]}, "run_times": {"this_property": ["r²SCAN single point with electric field gradients (22 atoms, 128 k-points, spin-polarised, 800 eV cutoff): 4.2 min on 16 vCPUs (Intel Xeon).", "r²SCAN single point (22 atoms, 128 k-points, spin-polarised): 87 s on 16 vCPUs (Intel Xeon).", "Together these used 90 vCPU-minutes."]}}